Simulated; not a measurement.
{"material": "amorphous Ge₅₀As₁₇Se₂₄Te₉", "nominal_atomic_percent": {"As": 17.0, "Ge": 50.0, "Se": 24.0, "Te": 9.0}, "how_its_cells_were_made": "A learned potential (a NEP) cooled 6 melts of about 100 atoms (starting temperature 1200 K) at 0.7 K/ps, under 0.3 GPa, and another, PET-MAD, annealed them. VASP, in r²SCAN+rVV10 without spin, then relaxed each glass's atoms and volume at 0 K. The melts were cooled under a load, which was chosen to bring six trial glasses near their measured densities. So fast a quench leaves more disorder than a real glass has, and the composition may really crystallise or unmix.", "cell": "Number 5 of 6. One cell's values scatter about the glass's.", "atoms_in_the_cell": {"As": 16, "Ge": 48, "Se": 23, "Te": 9}, "structure": {"method": "A learned potential's quench, last relaxed in r²SCAN+rVV10 by our DFT code.", "cubic_cell_side_angstrom": 13.645, "positions_angstrom": {"As": [[8.49, 11.47, 2.87], [0.86, 5.72, 13.24], [13.49, 8.0, 5.12], [13.09, 3.93, 4.76], [9.63, 4.51, 2.43], [5.76, 6.77, 3.81], [6.26, 12.38, 9.65], [13.52, 8.03, 10.5], [4.22, 3.59, 3.05], [3.7, 7.3, 10.5], [6.07, 4.95, 2.15], [6.54, 10.44, 11.14], [9.77, 10.12, 1.19], [3.48, 2.65, 0.82], [3.33, 3.63, 10.7], [2.29, 8.35, 5.29]], "Ge": [[10.91, 10.1, 12.33], [0.55, 2.14, 8.19], [10.62, 12.75, 9.24], [2.1, 9.38, 7.49], [1.75, 7.59, 9.05], [11.49, 2.51, 5.91], [10.95, 5.09, 11.5], [7.2, 5.57, 12.64], [10.52, 10.54, 6.41], [1.38, 5.6, 7.77], [10.03, 2.57, 1.0], [9.09, 6.07, 0.58], [2.79, 10.63, 4.47], [3.06, 4.58, 12.95], [8.49, 12.82, 12.44], [3.88, 13.18, 7.72], [6.04, 8.64, 2.17], [1.7, 2.12, 4.08], [1.93, 8.49, 11.95], [3.5, 5.72, 4.06], [13.4, 5.58, 11.05], [2.04, 12.51, 5.92], [1.18, 8.43, 0.77], [11.35, 6.04, 8.23], [2.81, 1.32, 11.63], [8.19, 1.5, 13.45], [13.11, 11.87, 1.48], [6.09, 11.14, 2.4], [8.46, 8.09, 1.81], [3.39, 5.2, 6.49], [13.14, 7.43, 2.67], [13.29, 4.03, 0.87], [8.73, 1.88, 7.54], [13.01, 5.85, 6.37], [1.15, 4.06, 9.67], [4.68, 13.05, 1.39], [12.8, 10.44, 5.35], [12.03, 5.06, 2.8], [5.25, 1.61, 4.85], [4.44, 9.6, 10.19], [8.72, 9.81, 4.8], [8.92, 0.42, 3.8], [8.48, 4.95, 9.59], [5.04, 5.9, 0.1], [5.3, 11.03, 4.7], [12.37, 0.29, 6.74], [6.97, 5.03, 6.2], [4.77, 11.55, 12.7]], "Se": [[0.25, 0.02, 4.71], [6.83, 3.31, 8.07], [11.07, 6.87, 13.2], [7.46, 6.9, 10.72], [1.6, 5.89, 2.68], [9.2, 2.77, 5.18], [5.18, 6.28, 7.53], [9.37, 7.64, 3.96], [10.06, 10.37, 8.77], [11.72, 3.01, 12.92], [8.29, 0.01, 10.08], [2.65, 10.83, 11.34], [3.52, 0.23, 3.69], [4.21, 10.44, 7.89], [10.21, 12.9, 5.97], [5.87, 12.96, 6.1], [4.67, 8.24, 0.27], [11.61, 10.26, 2.77], [5.03, 0.04, 11.38], [0.46, 11.14, 7.47], [13.26, 10.22, 13.22], [6.61, 9.39, 5.84], [10.96, 0.86, 2.37]], "Te": [[8.88, 6.7, 7.39], [11.09, 3.33, 8.43], [2.19, 10.94, 1.92], [3.21, 2.46, 6.68], [1.06, 1.81, 1.16], [11.17, 12.83, 12.07], [6.99, 3.12, 11.77], [1.21, 0.2, 9.81], [6.75, 1.25, 1.96]]}}, "density": {"method": "The volume that VASP's r²SCAN+rVV10 gave after the learned potential's quench.", "known_error": "It was about 4% under the measured density in 32 chalcogenide glasses and films.", "g_per_cm3": 5.0}, "thermal_conductivity": {"method": "Calculated by the harmonic theory of Allen and Feldman, in r²SCAN+rVV10 without spin, by our plane-wave PAW DFT code. That relaxed the cell's atoms again at its volume, to 0.003 eV/Å, and found its force constants by perturbation theory, at 300 eV and Γ. They were interpolated to 4×4×4 wavevectors, with the long-ranged forces of the Born charges. A mode's diffusivity sums its couplings to the others by the heat flux, and we gave that sum's delta function a Gaussian's standard deviation of 0.45 meV, which is four spacings of the lower half of the modes. The modes have Bose–Einstein statistics, and the structure is frozen at every temperature. Anharmonicity, the long free paths of sound waves, any electrons' heat and a film's interfaces are left out.", "known_error": "It usually reads low, and it failed its check on changes. For about 35 chalcogenide glasses and films at room temperature, it gave a median of about 0.75 of the measured value, and 0.6 to 1.15 for eight in ten. Most bulk selenides read about 0.7, as did Ge₂Sb₂Te₅, the best-measured film, while one laboratory's films and two Te-rich glasses mostly read high. It followed the changes among bulk Ge–Ga–Se glasses, but among like tellurides it did worse than assuming none. Other temperatures are unchecked, and many such glasses soften or crystallise below 600 K.", "at_300_k_w_per_m_k": 0.203, "along_x_y_and_z_at_300_k_w_per_m_k": [0.206, 0.201, 0.203], "by_temperature_w_per_m_k": {"100 K": 0.18, "150 K": 0.193, "200 K": 0.199, "250 K": 0.202, "300 K": 0.203, "400 K": 0.205, "500 K": 0.206, "600 K": 0.206}}, "dielectric_response": {"method": "Perturbation theory in r²SCAN+rVV10 by our DFT code, on one shifted k-point, with the ions' part from the harmonic modes at Γ. One soft mode can dominate that part in a cell.", "known_error": "These weren't checked against measurements, and defect levels in a quenched cell's gap can inflate them. In 99 chalcogenide cells the electronic constant was a median 6% above that of a method in VASP, and the static one 9%. In this cell, the program warned that the k-points may be too few for this response.", "electronic_dielectric_constant": 15.6, "static_dielectric_constant": 27.0, "mean_born_charges_e": {"As": -0.69, "Ge": 1.74, "Se": -2.27, "Te": -2.29}}, "run_times": ["r²SCAN+rVV10 relaxation, perturbation theory with a field and Allen–Feldman sums in our DFT code (96 atoms): 796 s on 16 vCPUs (AMD EPYC)."]}